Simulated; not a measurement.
{"formula": "Zr8C4ON3", "space_group": "R-3m", "property": "electric field gradients and quadrupole couplings", "method": {"name": "r²SCAN", "program": "dft", "known_error": "In our tests on 74 crystals, 83 quadrupole couplings of various elements lay typically 10% from the measured ones, and within 25% four times in five, though small ones can be far off."}, "notes": ["The gradients are for atoms at rest. Vzz is the tensor's principal value of largest size. A coupling is the size of eQVzz/h, for the isotope's tabulated quadrupole moment Q (Stone, IAEA, INDC(NDS)-0833, 2021). A site's number counts its element's sites in the structure's order."], "values": {"sites": {"Zr1": {"Vzz_1e21_V_per_m2": 0.37, "asymmetry": 0.0, "isotope": "91Zr", "quadrupole_coupling_size_MHz": 1.57, "highest_NQR_line_MHz": 0.47}, "Zr2": {"Vzz_1e21_V_per_m2": 5.47, "asymmetry": 0.06, "isotope": "91Zr", "quadrupole_coupling_size_MHz": 23.3, "highest_NQR_line_MHz": 6.98}, "C1": {"Vzz_1e21_V_per_m2": 0.17, "asymmetry": 0.0}, "C2": {"Vzz_1e21_V_per_m2": 0.25, "asymmetry": 0.57}, "O": {"Vzz_1e21_V_per_m2": -0.64, "asymmetry": 0.0, "isotope": "17O", "quadrupole_coupling_size_MHz": 0.393, "highest_NQR_line_MHz": 0.118}, "N": {"Vzz_1e21_V_per_m2": -0.56, "asymmetry": 0.69, "Vzz_axis": "at 50° to its shortest bond (to Zr)", "isotope": "14N", "quadrupole_coupling_size_MHz": 0.279, "highest_NQR_line_MHz": 0.257}}}, "structure": {"cell": {"a": 6.57, "c": 16.153}, "sites": [["Zr", "6c", 0, 0, 0.2509], ["Zr", "18h", 0.1638, 0.8362, 0.0806], ["C", "3a", 0, 0, 0], ["C", "9e", 0.5, 0, 0], ["O", "3b", 0, 0, 0.5], ["N", "9d", 0.5, 0, 0.5]], "relaxed_in": "r²SCAN", "starting_structure": "a calculated one from the Alexandria database"}, "ground_state": {"method": "r²SCAN", "program": "dft", "energy_above_hull_meV_per_atom": 10, "magnetic_order": "none"}, "notes_on_the_results": {"notes": ["By Löwdin's projections, N's p orbital along the axis of Vzz holds 1.43 electrons, and the two across it 1.42 each on average. These counts move charge from anions to cations, so they compare only between sites with like neighbours, and to about 0.03 electron. In our tests an imbalance of under 0.2 electron followed the gradient poorly.", "At Zr1, Zr2, C1, C2 and O, a coarser mesh of k-points may change the gradient by up to a quarter, or by 0.04 × 10²¹ V/m² where it is small."]}, "run_times": {"this_property": ["r²SCAN single point with electric field gradients (16 atoms, 1,024 k-points): 12 s on 16 vCPUs (AMD EPYC).", "r²SCAN single point with electric field gradients (16 atoms, 432 k-points): 15 s on 4 vCPUs (AMD EPYC).", "r²SCAN single point (16 atoms, 10×10×10 k-mesh): 15 s on 16 vCPUs (AMD EPYC).", "Together these used 8.2 vCPU-minutes."]}}